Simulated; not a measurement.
{"formula": "BaSb2O6", "space_group": "Fddd", "property": "phonon spectrum", "method": {"name": "harmonic phonons by finite displacements in r²SCAN", "program": "Our DFT code for the forces and phonopy 4.13 for the interpolation, with our own scripts for the force constants and sums", "known_error": "In our tests of r²SCAN, 11 of 136 crystals with a measured structure had an imaginary mode, and in 7 crystals whose lowest mode was at 20i to 73i cm⁻¹, VASP's lay within 9 cm⁻¹ of it."}, "notes": ["The LO–TO splitting is from Born charges and ε∞ found by perturbation theory in our DFT code with r²SCAN.", "The zone's boundary is listed only where a wave doubles the cell.", "A negative frequency is an imaginary one.", "Wavevectors q are in the reciprocal axes of the conventional cell.", "The values leave out spin–orbit coupling.", "The remaining notes are on the crystal's structure and ground state.", "The gap in r²SCAN is typically 20 to 30% too narrow, by our tests."], "caution": "Some of these results are doubtful; see the notes after them.", "structure": {"origin_choice": 2, "cell": {"a": 7.673, "b": 7.904, "c": 18.361}, "sites": [["Ba", "8a", 0.125, 0.125, 0.125], ["Sb", "16g", 0.125, 0.125, 0.5399], ["O", "16e", 0.4635, 0.125, 0.125], ["O", "32h", 0.0871, 0.3761, 0.0252]], "relaxed_in": "r²SCAN", "starting_structure": "a guess, made by putting other elements into another crystal's structure, and relaxing or resizing it with learned potentials"}, "values": {"has_imaginary_modes": null, "highest_frequency_cm-1": 709, "optical_frequencies_at_gamma_cm-1": [58, 62, 83, 91, 93, 102, 110, 118, 135, 138, 162, 168, 182, 194, 233, 241, 245, 253, 282, 287, 300, 301, 304, 304, 319, 334, 349, 446, 448, 458, 477, 490, 512, 517, 527, 531, 541, 542, 555, 560, 574, 588, 621, 641, 647, 647, 649, 651, 680, 702, 702], "frequencies_at_zone_boundary_cm-1": {"q = (1/2, 1/2, 1/2)": [29, 62, 67, 80, 93, 95, 97, 103, 105, 114, 128, 132, 148, 153, 157, 193, 205, 233, 240, 240, 250, 266, 276, 280, 295, 297, 317, 340, 350, 352, 447, 461, 486, 491, 506, 517, 518, 525, 535, 540, 565, 576, 578, 587, 613, 633, 635, 644, 651, 655, 666, 672, 695, 697], "q = (0, 0, 1)": [30, 30, 60, 60, 81, 81, 96, 96, 115, 115, 119, 119, 149, 149, 156, 156, 214, 214, 261, 261, 274, 274, 283, 283, 294, 294, 325, 325, 356, 356, 447, 447, 465, 465, 520, 520, 527, 527, 531, 531, 558, 558, 580, 580, 632, 632, 639, 639, 648, 648, 680, 680, 702, 702], "q = (1, 0, 0)": [52, 52, 71, 71, 83, 83, 84, 84, 117, 117, 144, 144, 151, 151, 199, 199, 218, 218, 242, 242, 242, 242, 272, 272, 277, 277, 345, 345, 352, 352, 468, 468, 497, 497, 522, 522, 534, 534, 536, 536, 571, 571, 571, 571, 605, 605, 633, 633, 650, 650, 663, 663, 707, 707], "q = (0, 1, 0)": [58, 58, 83, 83, 92, 92, 105, 105, 106, 106, 127, 127, 165, 165, 180, 180, 219, 219, 228, 228, 260, 260, 261, 261, 298, 298, 334, 334, 361, 361, 486, 486, 488, 488, 507, 507, 535, 535, 548, 548, 565, 565, 565, 565, 613, 613, 628, 628, 650, 650, 664, 664, 706, 706]}, "dispersion_cm-1": {"(ζ, 0, 0)": {"ζ = 0": [0, 0, 0, 58, 62, 83, 91, 93, 102, 110, 118, 135, 162, 163, 168, 182, 194, 233, 241, 245, 253, 282, 296, 300, 301, 304, 304, 319, 334, 349, 446, 448, 458, 477, 507, 512, 527, 531, 535, 541, 542, 555, 574, 588, 621, 641, 647, 647, 649, 651, 672, 680, 702, 702], "ζ = 1/6*": [-3, 19, 44, 51, 72, 82, 92, 97, 101, 113, 118, 134, 159, 159, 161, 188, 192, 233, 241, 247, 252, 281, 292, 299, 302, 304, 310, 314, 339, 350, 443, 449, 465, 477, 511, 511, 525, 532, 536, 538, 542, 567, 573, 587, 622, 640, 646, 647, 648, 652, 669, 679, 700, 702], "ζ = 1/2*": [13, 45, 55, 80, 93, 93, 96, 111, 112, 121, 125, 138, 140, 146, 151, 186, 205, 225, 239, 249, 250, 275, 282, 287, 287, 291, 324, 326, 352, 354, 443, 460, 478, 492, 512, 519, 525, 537, 538, 539, 551, 569, 583, 592, 622, 631, 633, 645, 645, 652, 656, 672, 694, 706], "ζ = 1": [52, 52, 71, 71, 83, 83, 84, 84, 117, 117, 144, 144, 151, 151, 199, 199, 218, 218, 242, 242, 242, 242, 272, 272, 277, 277, 345, 345, 352, 352, 468, 468, 497, 497, 522, 522, 534, 534, 536, 536, 571, 571, 571, 571, 605, 605, 633, 633, 650, 650, 663, 663, 707, 707]}, "(0, ζ, 0)": {"ζ = 0": [0, 0, 0, 58, 62, 83, 91, 93, 110, 118, 121, 135, 138, 162, 168, 182, 194, 233, 241, 245, 253, 282, 287, 301, 304, 304, 319, 321, 334, 349, 446, 448, 477, 489, 490, 512, 517, 527, 541, 542, 555, 560, 572, 574, 621, 641, 647, 647, 649, 651, 664, 680, 702, 702], "ζ = 1/2*": [22, 64, 70, 75, 77, 91, 94, 105, 115, 116, 121, 125, 156, 158, 167, 187, 194, 224, 232, 247, 252, 273, 277, 289, 301, 307, 309, 332, 337, 366, 462, 465, 491, 493, 505, 519, 522, 524, 526, 536, 559, 563, 572, 574, 622, 628, 634, 641, 651, 655, 656, 672, 704, 705], "ζ = 1": [58, 58, 83, 83, 92, 92, 105, 105, 106, 106, 127, 127, 165, 165, 180, 180, 219, 219, 228, 228, 260, 260, 261, 261, 298, 298, 334, 334, 361, 361, 486, 486, 488, 488, 507, 507, 535, 535, 548, 548, 565, 565, 565, 565, 613, 613, 628, 628, 650, 650, 664, 664, 706, 706]}, "(0, 0, ζ)": {"ζ = 0": [0, 0, 0, 58, 62, 83, 93, 102, 106, 110, 118, 135, 138, 162, 172, 182, 194, 233, 241, 245, 253, 282, 287, 300, 301, 304, 304, 334, 349, 360, 446, 448, 458, 490, 512, 515, 517, 527, 531, 541, 555, 560, 574, 588, 621, 632, 641, 647, 647, 649, 680, 681, 702, 702], "ζ = 1/4*": [-4, 16, 28, 60, 61, 84, 91, 102, 104, 106, 122, 136, 140, 162, 170, 184, 184, 241, 242, 243, 256, 281, 287, 297, 300, 303, 308, 334, 350, 360, 446, 448, 459, 486, 515, 515, 517, 526, 532, 540, 555, 560, 574, 587, 623, 632, 641, 646, 647, 649, 680, 681, 702, 702], "ζ = 1/2*": [6, 31, 53, 55, 67, 82, 92, 95, 104, 108, 122, 138, 146, 161, 164, 164, 191, 236, 248, 254, 261, 278, 284, 294, 298, 299, 314, 332, 351, 359, 446, 447, 459, 479, 517, 518, 522, 524, 533, 536, 556, 560, 575, 585, 626, 633, 640, 644, 648, 649, 680, 681, 702, 702], "ζ = 1": [30, 30, 60, 60, 81, 81, 96, 96, 115, 115, 119, 119, 149, 149, 156, 156, 214, 214, 261, 261, 274, 274, 283, 283, 294, 294, 325, 325, 356, 356, 447, 447, 465, 465, 520, 520, 527, 527, 531, 531, 558, 558, 580, 580, 632, 632, 639, 639, 648, 648, 680, 680, 702, 702]}}, "density_of_states": {"bin_width_cm-1": 40, "percent_of_modes": [1, 6, 11, 8, 3, 5, 8, 7, 5, 1, 0, 5, 7, 8, 7, 6, 9, 4], "percent_imaginary": "<0.1"}, "mean_frequency_cm-1": null, "zero_point_energy_meV_per_atom": null, "vibrational_entropy_J_per_K_mol_atoms": null, "isochoric_heat_capacity_J_per_K_mol_atoms": null}, "ground_state": {"method": "r²SCAN", "program": "our DFT code", "energy_above_hull_meV_per_atom": 51, "magnetic_order": "none"}, "notes_on_the_results": {"notes": ["The force constants are from frozen waves at 5 distinct wavevectors, on a superlattice that is at least 11 Å across. One more wave was calculated, where the interpolation was imaginary.", "It isn't settled whether any mode is imaginary. The lowest calculated mode is 7i cm⁻¹ at q = (0, 0, 1/3). That mode's stiffness is within the calculation's noise of zero. It has 50% of its kinetic energy on Sb, 28% on Ba and 21% on O, and moves the atoms mostly along a.", "The optical frequencies at Γ are without the shift of the longitudinal modes, which takes none above the highest.", "The sums over the modes don't count as values, since they need every mode to be real, which is in doubt. With every imaginary mode taken as a real one of the same size, the sums over the zone give a mean frequency of 363 cm⁻¹, a zero-point energy of 67.4 meV per atom, and at 298 K an entropy of 20.7 and a heat capacity of 18.8 J/(K·mol of atoms). The lowest gap in the spectrum runs from 367 to 441 cm⁻¹.", "The dispersion's lines are in the reciprocal axes of the conventional cell, and run from Γ up to the wave that doubles the primitive cell. A point with * is interpolated, which is least sure for the lowest branches, and can make a real mode imaginary. At ζ = 0 the longitudinal modes have their shift for that direction. Here the interpolation may well make the lowest modes too soft.", "The remaining notes are on the crystal's structure and ground state.", "The crystal lies 51 meV per atom above another structure of this formula, a measured one (COD 2009658) in space group P-31m."]}, "run_times": {"this_property": ["Our DFT code, r²SCAN single point, 2 runs (18 atoms): 17 s (72 k-points) and 20 s (150 k-points) on 4 vCPUs (AMD EPYC).", "Our DFT code, r²SCAN single point, 74 runs: from 5 s (18 atoms, 72 k-points) to 1.8 min (108 atoms, 25 k-points) on 16 vCPUs, summing to 30 min.", "Our DFT code, r²SCAN DFPT permittivity and Born charges with their ground state (18 atoms, 32 k-points, further k-points of its own for the field's response): 18 s on 16 vCPUs (AMD EPYC).", "phonopy, phonon spectrum and thermal properties from given force constants (18 atoms): 4 s on 4 vCPUs (AMD EPYC).", "phonopy, phonon density of states from given force constants (18 atoms): 3 s on 4 vCPUs (AMD EPYC).", "phonopy, phonon dispersion from given force constants (18 atoms): 2 s on 4 vCPUs (AMD EPYC).", "Together these used 8.1 vCPU-hours."]}}